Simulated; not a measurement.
{"formula": "TlBiS2", "space_group": "R-3m", "property": "point defect", "of": {"defect": "Bi vacancy"}, "method": {"name": "HSE06 supercell at one k-point, with the atoms held where r²SCAN+rVV10 left them after a search in PBEsol, and corrected for its size", "program": "VASP 6.6.1, with our DFT code for the band gap and the permittivities, our DFT code for the step to the valence-band top, and pydefect 0.10.1 for the correction", "known_error": "This sort of defect wasn't checked systematically, but donors' levels deeper than 0.1 eV were 0.3 eV from measured ones on average, and anion vacancies' 0.5 eV. Any check of this hybrid's levels against measurement, here or in the notes, used r²SCAN's step from the supercell's highest filled level to the valence-band top. None was repeated with the hybrid's own step, which is used here. That step is calculated in our DFT code, and is taken to be the same in VASP."}, "notes": ["Charges from +3 to −3 were calculated, in a supercell of 48 atoms whose images lie 11.3 Å apart. There, at one mean-value k-point, away from Γ, VASP relaxed 28 defect structures with PBEsol, and then, with r²SCAN+rVV10, the best at each charge that the defect held. A relaxation stops, often at its first step in the second functional, once it is predicted to gain under 4 meV more in the first or 8 meV in the second, and that gain is counted. One that runs out of steps may have up to 50 meV left. The size correction (after Kumagai and Oba) uses a static permittivity of 63 to 101 by axis.", "At a charge of −1 or above, the vacancy's holes can bond the anions around it in many ways. So further starting structures brought those anions together, or moved one towards the empty site. The most promising new structures, if any, were also relaxed in r²SCAN+rVV10, and count where it finds them clearly lower. A still lower one isn't ruled out.", "Only the nearest neighbours are listed, so longer bonds may be left out.", "The remaining notes are on the crystal's structure and ground state.", "The ground state's two gaps alone don't show whether spin–orbit coupling has inverted the bands.", "Without spin–orbit coupling, the gap in r²SCAN+rVV10 of a compound of Pb, Bi or Po can be far wider than the real one, as it is in PbTe and Bi₂Te₃.", "With spin–orbit coupling a gap in r²SCAN+rVV10 is usually too narrow, unless the bands are inverted, so it needn't be nearer the real one than the gap without."], "values": {"host_band_gap_eV": 0.83, "stable_charges": [1, -3], "transition_levels": [{"charges": "+1/-3", "above_valence_band_eV": 0.2, "below_conduction_band_eV": 0.64}]}, "structure": {"cell": {"a": 4.095, "c": 22.098}, "sites": [["Tl", "3a", 0, 0, 0], ["Bi", "3b", 0, 0, 0.5], ["S", "6c", 0, 0, 0.2376]], "relaxed_in": "r²SCAN+rVV10", "starting_structure": "a measured one from the Crystallography Open Database"}, "ground_state": {"method": "r²SCAN+rVV10", "program": "our DFT code", "energy_above_hull_meV_per_atom": 0, "magnetic_order": "none"}, "notes_on_the_results": {"notes": ["VASP then ran HSE06 on five of the defect's structures and on the perfect cell, with the atoms held. Those are the states that were stable in r²SCAN or might become so, and the hybrid hasn't tested any other charge. The valence-band top is the perfect cell's highest level, moved by HSE06's own step from its k-point to the true top, and the gap of 0.8 eV is HSE06's by our DFT code. These values leave out spin–orbit coupling, which narrows the ground state's gap by 0.52 eV. The step from the perfect cell's highest filled level to the valence-band top is 0.60 eV, by two HSE06 runs in our DFT code on r²SCAN+rVV10's structures: the perfect supercell at its one k-point, and the crystal's own cell on a k-mesh. Having only one k-point shifts that level, usually downwards through the exact exchange, and counting the step from it cancels that error.", "A hybrid can put a charge's structures and spins in another order than r²SCAN+rVV10 does, and tends to favour bonds between anions. So any other one that r²SCAN+rVV10 had relaxed was to be repeated too, if by r²SCAN+rVV10's differences of energy it would come within 0.2 eV of being stable in HSE06, or within 0.8 eV where it has more such bonds than r²SCAN+rVV10's choice. None came so near.", "As the Fermi level rises through the gap, the defect's charge goes from +1 to −3. (+1/−3) lies 0.20 eV above the valence-band top and 0.64 eV below the conduction-band bottom. It takes more than one electron at once (negative U), and there the charge 0 lies 0.40 eV higher by a hydrogen-like estimate, −1 lies 0.21 eV higher and −2 lies 0.19 eV higher by a hydrogen-like estimate.", "Counting from the valence-band top, the study from r²SCAN+rVV10's energies, in the same gap, has (+1/−3) at 0.09 eV.", "At a charge of −3, its 6 nearest S (at first 2.84 Å away) move about 0.1 Å outwards. At a charge of +1, one S atom nearby moves 2.4 Å, into the empty site, and then has 2 S at 2.09 Å."]}, "run_times": {"this_property": ["Our DFT code, r²SCAN single point, 2 runs (4 atoms): 3 s (100 k-points) and 3 s (392 k-points) on 4 vCPUs (AMD EPYC).", "Our DFT code, r²SCAN single point with band energies, 2 runs (4 atoms, 256 k-points): 3 s (bands at 14 k-points) and 5 s (bands at 150 k-points) on 4 vCPUs (AMD EPYC).", "Our DFT code, HSE06 single point with band energies (4 atoms, 196 k-points, bands at 1 k-point): 44 s on 16 vCPUs (Intel Xeon).", "Our DFT code, r²SCAN single point with band energies (4 atoms, 196 k-points, bands at 4 k-points): 7 s on 4 vCPUs (Intel Xeon).", "Our DFT code, r²SCAN DFPT Γ-point phonons, permittivity and Born charges with their ground state (4 atoms, 392 k-points, further k-points of its own for the field's response): 30 s on 16 vCPUs (Intel Xeon).", "Our DFT code, r²SCAN DFPT Γ-point phonons with their ground state (4 atoms, 1,728 k-points): 38 s on 16 vCPUs (Intel Xeon).", "pydefect, finite-size charge corrections, 36 runs: 1 to 4 s each on 4 vCPUs, summing to 81 s.", "Our DFT code, HSE06 single point of the perfect supercell for the step to the valence-band top (48 atoms, 1 k-point): 34 s on 16 vCPUs (Intel Xeon).", "Our DFT code, HSE06 single point with band edges for the step to the valence-band top (4 atoms, 196 k-points): 28 s on 16 vCPUs (Intel Xeon).", "Its runs, timed or not, include those on the perfect crystal, and the semilocal search for the defect's structures."]}}